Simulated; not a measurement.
{"molecule": "ZrF(OH)3", "what": "The cross section and rate for the ionisation of fluorotrihydroxozirconium by electrons, with its polarisability, in the gas", "formula": "H3FO3Zr", "ligands": {"OH": "hydroxo"}, "about": "Each species is calculated as one molecule in vacuum, in its lowest form found. Molecules are chosen to fill series, and some have never been made.", "series": ["The ions of MF(OH)3, in the gas", "The ions of Zr(OH)3X, in the gas", "The ions of ZrF₄₋ₙ(OH)ₙ, in the gas", "The ions of ZrF(OH)ₙ, in the gas"], "method": {"structure": "The lowest form found of the neutral, a singlet, from starts that the learned potential OrbMol-v2 proposed. It was relaxed in ωB97X-D3(BJ), in PySCF.", "cross_section": "The binary-encounter-Bethe (BEB) model of Kim and Rudd (Phys. Rev. A 50, 3954), a formula with no fitted constant, on the binding and kinetic energies of Hartree–Fock orbitals from PySCF 2.15.1. Those are in def2-TZVP. The level with the largest share (100%) of the orbital that ωB97X-D3(BJ)'s ion lacks is moved to ωB97M-V's vertical ionisation energy, as is any that lies above that, and the others keep Hartree–Fock's energies, which are often too deep. The rates depend strongly on those levels, so they're rougher than the peak. It's the total over all the ions that a collision gives, but leaves out excitation followed by autoionisation. Orbitals of like energies are listed together. Atoms beyond Ne have that basis uncontracted, and SBKJC core potentials, after Huo and Kim (Chem. Phys. Lett. 319, 576). Ionisation from those cores is left out.", "on_G₀W₀'s_levels": "The same sum, on ωB97X-D3(BJ)'s orbitals in that basis, with their binding energies from PySCF's G₀W₀ (density-fitted, by analytic continuation), and with no level moved. Each estimates a band of the photoelectron spectrum, without spin–orbit coupling, though beyond about 20 eV a real band often breaks up into satellites. Levels that DFT puts deeper than 40 eV only keep DFT's energies, and are marked so. A level's make-up is Löwdin's, in the free atoms' orbitals.", "dipole_and_polarisability": "ωB97M-V without its VV10 term, in PySCF, with all electrons in x2c-TZVPPall and diffuse functions. The polarisability is the electronic part alone, from the dipole in small static fields."}, "checks_against_measurements": ["On 1 measured peak cross section of a transition metal's compound, BEB on Hartree–Fock's levels is off by 0.30 Å² (2.0%), but that is too few to judge. BEB on G₀W₀'s levels is off by 9.7%.", "The rates, and the cross sections away from the peak, aren't checked.", "On 23 measured first photoelectron bands of transition metals' compounds (mostly closed shells), G₀W₀ is off by a mean of 0.25 eV (2.6%) and at most 0.7 eV, which passes the limit of 5% that was set beforehand. Their deeper levels aren't checked.", "On 16 measured polarisabilities (of hydrides, halides, three metallocenes and OsO4), ωB97M-V is off by a mean of 0.31 Å³ (3.6%), which passes the limit of 6% that was set beforehand, as do its trends. It had no case like this one, so this counts as unchecked."], "vertical_ionisation_energy_eV": {"ωB97M-V": 11.51, "PBE0-D3(BJ)": 11.01, "r²SCAN-D4": 10.63, "B2GP-PLYP-D3(BJ)": 11.4, "CCSD(T)": 11.63}, "Hartree–Fock_orbitals_[binding_eV,kinetic_eV,electrons]": [[13.3, 60.2, 2, "moved to the ionisation energy"], [13.6, 58.4, 6], [14.3, 55.4, 4], [16.4, 77.5, 4], [16.9, 81.2, 2], [18.6, 55.1, 6], [34.8, 73.7, 6], [39.4, 88.9, 2], [43.0, 42.1, 4], [44.0, 59.4, 2], [69.8, 27.8, 2], [559.0, 794.4, 6], [713.8, 1013.4, 2]], "BEB_cross_section_Å²": {"12 eV": 0.0298, "15 eV": 0.459, "20 eV": 2.12, "30 eV": 5.14, "50 eV": 8.14, "70 eV": 9.36, "100 eV": 9.79, "200 eV": 8.62, "500 eV": 5.5, "1000 eV": 3.45}, "its_peak": {"eV": 100, "Å²": 9.79}, "BEB_rate_coefficient_for_Maxwellian_electrons_m³_per_s": {"kT = 2 eV": {"value": 6.8e-17, "with_the_methods'_highest_and_lowest_ionisation_energies": [6.6e-17, 9e-17]}, "kT = 3 eV": {"value": 8.3e-16, "with_the_methods'_highest_and_lowest_ionisation_energies": [8.2e-16, 9.7e-16]}, "kT = 5 eV": {"value": 7.4e-15, "with_the_methods'_highest_and_lowest_ionisation_energies": [7.4e-15, 8.1e-15]}, "kT = 10 eV": {"value": 4.9e-14, "with_the_methods'_highest_and_lowest_ionisation_energies": [4.9e-14, 5.1e-14]}}, "on_G₀W₀'s_levels": {"G₀W₀_levels_[binding_eV,kinetic_eV,electrons,make-up]": [[11.6, 62.1, 2, "100% O 2p"], [12.0, 60.7, 6, "91% O 2p"], [12.6, 57.7, 4, "78% O 2p"], [14.2, 74.8, 4, "79% F 2p"], [14.6, 80.9, 2, "84% F 2p"], [17.0, 56.7, 6, "68% O 2p"], [30.2, 74.9, 6, "71% O 2s"], [34.3, 102.8, 2, "80% F 2s"], [38.4, 41.1, 4, "91% Zr 4p"], [38.8, 46.3, 2, "83% Zr 4p"], [61.3, 27.8, 2, "97% Zr 4s", "DFT's"], [522.6, 793.8, 6, "100% O 1s", "DFT's"], [672.3, 1012.9, 2, "100% F 1s", "DFT's"]], "BEB_cross_section_Å²": {"12 eV": 0.0268, "15 eV": 1.05, "20 eV": 3.33, "30 eV": 6.71, "50 eV": 10.1, "70 eV": 11.3, "100 eV": 11.7, "200 eV": 10.1, "500 eV": 6.34, "1000 eV": 3.95}, "its_peak": {"eV": 94, "Å²": 11.7}, "BEB_rate_coefficient_for_Maxwellian_electrons_m³_per_s": {"kT = 2 eV": 1.4e-16, "kT = 3 eV": 1.4e-15, "kT = 5 eV": 1.1e-14, "kT = 10 eV": 6.7e-14}, "agreement": "Its first level, at 11.62 eV, is 1% above ωB97M-V's vertical ionisation energy. Its peak is 19% above that on Hartree–Fock's levels, and its rate at kT = 3 eV is 74% above theirs."}, "in_ωB97M-V": {"dipole_moment_D": 3.05, "mean_polarisability_Å³": 7.56}, "atoms_in_ωB97X-D3(BJ)_Å": "Zr 0.000 0.000 0.000; F 1.788 0.390 -0.605; O 0.103 -0.837 1.729; H 0.061 -1.163 2.623; O -0.981 1.652 0.110; H -1.563 2.405 0.131; O -0.824 -1.190 -1.269; H -1.327 -1.831 -1.760", "run_times": ["ωB97X-D3(BJ) relaxations of a neutral species, with its vibrations, and its single points in four functionals and with spin–orbit coupling, and its ions at that structure, its Hartree–Fock orbitals and its dipole in small fields, in PySCF (8 atoms): 603 s on 4 vCPUs (AMD EPYC).", "ωB97X-D3(BJ) single points of a neutral and its cation, with the neutral's Hartree–Fock orbitals and G0W0 levels, in PySCF (8 atoms): 35 s on 4 vCPUs (AMD EPYC)."]}